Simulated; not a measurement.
{"formula": "Cu12ZnAl3", "space_group": "P4/mmm", "property": "electric field gradients and quadrupole couplings", "method": {"name": "r²SCAN", "program": "dft", "known_error": "In our tests on 74 crystals, 83 quadrupole couplings of various elements lay typically 10% from the measured ones, and within 25% four times in five, though small ones can be far off."}, "notes": ["The gradients are for atoms at rest. Vzz is the tensor's principal value of largest size. A coupling is the size of eQVzz/h, for the isotope's tabulated quadrupole moment Q (Stone, IAEA, INDC(NDS)-0833, 2021). A site's number counts its element's sites in the structure's order."], "caution": "Some of these results are doubtful; see the notes after them.", "values": {"sites": {"Cu1": {"Vzz_1e21_V_per_m2": -1.49, "asymmetry": 0.0, "Vzz_axis": "along c", "isotope": "63Cu", "quadrupole_coupling_size_MHz": 7.91, "highest_NQR_line_MHz": 3.95}, "Cu2": {"Vzz_1e21_V_per_m2": -2.38, "asymmetry": 0.0, "Vzz_axis": "along c", "isotope": "63Cu", "quadrupole_coupling_size_MHz": 12.7, "highest_NQR_line_MHz": 6.34}, "Cu3": {"Vzz_1e21_V_per_m2": -2.47, "asymmetry": 0.0, "Vzz_axis": "along c", "isotope": "63Cu", "quadrupole_coupling_size_MHz": 13.2, "highest_NQR_line_MHz": 6.58}, "Cu4": {"Vzz_1e21_V_per_m2": -2.32, "asymmetry": 0.02, "Vzz_axis": "at right angles to c", "isotope": "63Cu", "quadrupole_coupling_size_MHz": 12.3, "highest_NQR_line_MHz": 6.16}, "Cu5": {"Vzz_1e21_V_per_m2": -2.55, "asymmetry": 0.03, "Vzz_axis": "at right angles to c", "isotope": "63Cu", "quadrupole_coupling_size_MHz": 13.6, "highest_NQR_line_MHz": 6.78}, "Zn": {"Vzz_1e21_V_per_m2": 0.48, "asymmetry": 0.0, "isotope": "67Zn", "quadrupole_coupling_size_MHz": 1.4, "highest_NQR_line_MHz": 0.42}, "Al1": {"Vzz_1e21_V_per_m2": 0.03}, "Al2": {"Vzz_1e21_V_per_m2": -0.01}}}, "structure": {"cell": {"a": 3.647, "c": 14.475}, "sites": [["Cu", "1a", 0, 0, 0], ["Cu", "1b", 0, 0, 0.5], ["Cu", "2g", 0, 0, 0.2492], ["Cu", "4i", 0, 0.5, 0.1246], ["Cu", "4i", 0, 0.5, 0.3745], ["Zn", "1c", 0.5, 0.5, 0], ["Al", "1d", 0.5, 0.5, 0.5], ["Al", "2h", 0.5, 0.5, 0.2491]], "relaxed_in": "r²SCAN", "starting_structure": "a calculated one from the Alexandria database"}, "ground_state": {"method": "r²SCAN", "program": "dft", "energy_above_hull_meV_per_atom": 8, "magnetic_order": "none"}, "notes_on_the_results": {"notes": ["At Cu4, a coarser mesh of k-points changes the gradient by 7%.", "At Cu5, a coarser mesh of k-points changes the gradient by 6%.", "By Löwdin's projections, Cu2's d orbitals hold 9.75 electrons, and dxy + dx²−y² − (dxz + dyz)/2 − dz² is −0.03, with z along the axis of Vzz; Cu3's d orbitals hold 9.75 electrons, and dxy + dx²−y² − (dxz + dyz)/2 − dz² is −0.04, with z along the axis of Vzz; Cu5's d orbitals hold 9.75 electrons, and dxy + dx²−y² − (dxz + dyz)/2 − dz² is −0.04, with z along the axis of Vzz. These counts move charge from anions to cations, so they compare only between sites with like neighbours, and to about 0.03 electron. A positive imbalance makes Vzz more positive, but uneven p orbitals, which aren't counted, often outweigh it.", "At Zn, Al1 and Al2, a coarser mesh of k-points may change the gradient by up to a quarter, or by 0.04 × 10²¹ V/m² where it is small.", "At Al1 the asymmetry comes out as 0.00, and 27Al's coupling and highest NQR line as 0.091 and 0.027 MHz. Only Vzz is given as a value, and it shows only that the gradient is near zero, since in a metal so small a one may be mostly the k-mesh's noise.", "At Al2 the asymmetry comes out as 0.00, and 27Al's coupling and highest NQR line as 0.025 and 0.007 MHz. Only Vzz is given as a value, and it shows only that the gradient is near zero, since in a metal so small a one may be mostly the k-mesh's noise."]}, "run_times": {"this_property": ["r²SCAN single point with electric field gradients (16 atoms, 972 k-points): 28 s on 16 vCPUs (Intel Xeon).", "r²SCAN single point with electric field gradients (16 atoms, 484 k-points): 33 s on 4 vCPUs (Intel Xeon).", "r²SCAN single point (16 atoms, 1,176 k-points): 34 s on 16 vCPUs (Intel Xeon).", "Together these used 19 vCPU-minutes."]}}